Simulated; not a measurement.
{"property": "adsorption energy", "adsorbate": "TiBr4", "adsorbate_name": "titanium tetrabromide", "adsorbate_formula": "Br4Ti", "surface": "Ru(0001), with a quarter layer of O in hcp hollows (2×2)", "series": ["Adsorption of compounds of Ti on Ru(0001), with a quarter layer of O in hcp hollows (2×2), changing the ligands", "Adsorption of the compounds MBr4 on Ru(0001), with a quarter layer of O in hcp hollows (2×2), changing the central atom M", "Adsorption of TiBr4 on the metals, nitrides and oxides that meet in selective deposition, changing the surface", "Adsorption of TiBr4 on Ru(0001), changing how the surface is ended"], "definition": "The energy of the slab with one adsorbate, less those of the relaxed clean slab and the free adsorbate, so that a negative one means binding. It has no zero-point, thermal or spin–orbit term.", "method": "Plane-wave PAW DFT, with a dipole correction and Gaussian smearing of 0.2 eV, extrapolated to none. r²SCAN+rVV10 relaxed the slabs at a cutoff of 570 eV with a shifted 2×2 mesh, and their energies are single points with a shifted 3×3 mesh. rev-vdW-DF2 and vdW-DF2 each relaxed the lowest structure and its references again, with no search of its own (so a looser form may be lower in it) and with the slab scaled to its own lattice, at 510 eV (570 for vdW-DF2). The free adsorbate is in a box, at Γ with 0.01 eV of smearing. The DFT code's cutoffs are the middle of a smooth edge, and its single points have its search for lower electronic states. The slab's runs have no spin, and that with the adsorbate was tested for a magnetic state.", "slab": "The slab was cut from the bulk crystal, with 4 atomic layers. The lowest 2 are held at the bulk's places. Its cell has 64 Ru and 4 O, and one adsorbate on one side, which is 0.99 per nm².", "search": "The learned potential PET-MAD with D3 and another learned potential proposed poses from 208 starts and 48 further moves. DFT took a few steps in 13 trials, and went on to relax 5. The search was for the whole molecule, and didn't look for its reactions, whose products may lie much lower. Starts were put in contact, so a barrier may lie between the gas and a structure here.", "known_errors": "This sort of face wasn't checked against measurements. On others r²SCAN+rVV10 mostly bound small adsorbates too strongly, with mean errors of 23% for atoms, radicals and CO on bare metals, 31% for other molecules there and 41% on bare conducting compounds. Against the RPA on its own structures, on Cu, Ru, Mo and TiN, r²SCAN+rVV10 bound molecules more strongly by 0.42 eV on average (44%, in 38 cases), and atoms and radicals by 0.45 eV (12%, in 17). rev-vdW-DF2 did so by 21% and 13%. In 70 random cases, two searches that were at least as thorough as this one differed by over 0.05 eV in five (by up to 1.2 eV, or about 50%), and in a sixth only one of them found a minimum with the molecule whole. So a lower structure is missed in a few per cent or more. In 25 cases, 1.3 to 2 times the area moved the energy by 0.02 eV on average (1%), and 0.19 at most. On ten metallic faces two more held layers moved CO's and O's energies by 0.06 eV on average (2%), and by 0.13 at most.", "doubts": ["Some of these results are doubtful; see the notes after them."], "adsorption_energy_eV": {"r²SCAN+rVV10": -3.43, "rev-vdW-DF2": -3.02, "vdW-DF2": -1.71}, "agreement": "The 3 functionals agree on the sign. They span 1.72 eV, or 50% of r²SCAN+rVV10's value.", "lower_product_from_another_start": {"about": "So in r²SCAN+rVV10 the whole adsorbate is at best metastable. The barrier to this wasn't calculated and may be high, and other products may lie lower.", "binding": "It is split into Br3Ti (bonded to the surface's O and Ru) and Br (bonded to the surface's Ru). Within the adsorbate 1 Br–Ti bond opened. Within the slab 2 Ru–O bonds opened.", "energy_from_the_same_zero_eV": {"r²SCAN+rVV10": -3.64, "rev-vdW-DF2": -3.21, "vdW-DF2": -1.98}}, "in_r²SCAN+rVV10": {"geometry": {"about": "A bond here is a distance within 0.4 Å of the sum of two covalent radii, or 0.3 Å with H.", "binding": "Its Ti is bonded to 1 O and 2 Ru of the surface; 1 of its Br is bonded to 1 Ru of the surface; 2 of its Br are each bonded to 2 Ru of the surface. Within the slab 1 Ru–O bond opened and 1 Ru–O bond formed.", "bonds_to_the_surface": {"adsorbate Ti (which had bonds to 4 Br) to surface O (which had bonds to 3 Ru)": {"ang": [1.82], "bond_index_ICOBI": [0.97]}, "adsorbate Ti (which had bonds to 4 Br) to surface Ru (which had 1 O among its neighbours)": {"ang": [2.63, 3.04], "bond_index_ICOBI": [0.37, 0.2]}, "adsorbate Br (which had bonds to 1 Ti) to surface Ru": {"ang": [2.56, 2.75], "bond_index_ICOBI": [0.34, 0.2]}, "adsorbate Br (which had bonds to 1 Ti) to surface Ru (which had 1 O among its neighbours)": {"ang": [2.6, 2.61, 2.62], "bond_index_ICOBI": [0.27, 0.28, 0.28]}}, "height_of_its_lowest_Br_over_the_outermost_O_ang": 1.05, "its_most_changed_bonds_free_and_adsorbed_ang": {"Br–Ti": [[2.32, 2.855], [2.32, 2.607], [2.321, 2.565], [2.321, 2.377]]}, "largest_move_in_the_slab_but_for_H_ang": {"O": 1.57}, "shortest_distance_to_its_periodic_images_ang": 6.06}, "parts_of_the_energy_eV": {"straining_the_slab": 1.16, "straining_the_adsorbate": 3.03, "between_its_periodic_images_without_the_slab": -0.01, "joining_the_two_in_those_shapes": -7.61}, "rVV10's_term_within_the_whole_eV": -0.96, "bader_charges_e": {"net_on_the_adsorbate's_atoms": 0.02, "at_its_closest_bonds_before_and_after": {"surface O (which had bonds to 3 Ru)": [-0.93, -1.05], "adsorbate Ti (which had bonds to 4 Br)": [1.87, 1.85], "surface Ru (which had 1 O among its neighbours)": [0.24, 0.03], "adsorbate Br (which had bonds to 1 Ti)": [-0.47, -0.48]}}, "dipole_of_the_free_adsorbate_debye": 0.0, "work_function_clean_and_covered_eV": [5.29, 5.43], "d_band_centre_of_the_clean_site_from_the_fermi_level_eV": {"Ru": -1.81}, "vibrations": {"about": "Harmonic and unscaled. The slab is fixed but for atoms bonded to the adsorbate (unless 6.5 or more times as heavy as their partner), so some modes are partly the slab's. The zero-point change is with all of it fixed. The adsorbed list has only modes with over 12% of their kinetic energy on the adsorbate, so it may lack the Ti–O stretching against the surface, in which mostly the slab's lighter atom moves. Modes against the surface are rough, and those under 100 cm⁻¹ aren't listed.", "free_per_cm": [396, 395, 395, 232], "adsorbed_per_cm": [590, 318, 230, 217, 211, 209, 203, 200, 189, 173, 172, 131, 121, 119, 112, 105], "change_of_zero_point_energy_on_adsorption_eV": 0.01}, "other_relaxed_structures": [{"binding": "Its Ti is bonded to 1 O of the surface; 2 of its Br are each bonded to 1 Ru of the surface; 1 of its Br is bonded to 2 Ru of the surface.", "closest_bonds": ["adsorbate Ti (which had bonds to 4 Br) to surface O (which had bonds to 3 Ru), 1.86 Å", "adsorbate Br (which had bonds to 1 Ti) to surface Ru, 2.55 Å"], "energy_from_the_same_zero_eV": -3.35}], "structure": {"about": "In Å, from the slab's nearest atom, with z along the outward normal.", "cell_ang": [[10.788, 0.0, 0.0], [-5.394, 9.343, 0.0], [0.0, 0.0, 28.0]], "adsorbate": ["Ti 1.60 -0.10 0.88", "Br 4.07 0.58 1.04", "Br 1.29 2.74 0.78", "Br 2.08 -2.66 0.79", "Br 1.02 -0.07 3.18"], "nearest_atoms_of_the_slab": ["O 0.00 0.00 0.00", "Ru 3.98 0.73 -1.52", "Ru 2.70 -1.62 -1.51", "Ru 0.01 3.08 -1.47", "Ru 2.60 3.09 -1.46", "Ru 1.28 0.74 -1.60", "Ru 1.31 -3.87 -1.56", "O -1.47 3.90 -0.37", "O 4.08 3.92 -0.37", "Ru 4.03 -3.84 -1.53", "O 6.71 -0.82 -0.37", "Ru -0.10 -1.56 -1.56", "Ru 5.29 -1.63 -1.51", "Ru 1.31 5.45 -1.58", "Ru 6.71 0.84 -1.49", "Ru 5.44 3.06 -1.49"]}}, "as_the_other_functionals_relaxed_it": {"rev-vdW-DF2": {"lattice_longer_by_percent": 0.5, "bond_from_its_Ti_to_O_ang": 1.84}, "vdW-DF2": {"lattice_longer_by_percent": 3.6, "binding": "Its Ti is bonded to 1 O of the surface; 2 of its Br are each bonded to 1 Ru of the surface; 1 of its Br is bonded to 2 Ru of the surface. Within the slab 1 Ru–O bond opened and 1 Ru–O bond formed.", "bond_from_its_Ti_to_O_ang": 1.8}}, "orbital_levels_from_the_vacuum_eV": {"about": "An empty level within 1.2 eV of the vacuum is left out.", "r²SCAN+rVV10": {"free_adsorbate": {"highest_filled": -7.85, "lowest_empty": -4.44}}}, "notes_on_the_results": {"doubts": ["It counts as whole, but has 1 Br–Ti bond stretched by over 18%, and so has gone part of the way to a reaction."]}, "runs_below": "They are those on the slab with its adsorbate, and any that ran out of memory. The references' had like inputs, and are left out with their warnings. The first steps were stopped after six on purpose, which the DFT code can call a failure.", "run_times": ["relaxations with a learned potential, and not DFT (73 atoms): 22 s on one shared H100.", "search for poses with the learned potential PET-MAD-S 1.6.0 and D3 (73 atoms): 793 s on 16 vCPUs (AMD EPYC).", "r²SCAN+rVV10 first steps from several poses in the DFT code, 4 runs (73 atoms): 550 to 1,041 s each on 8 vCPUs (Intel Xeon).", "r²SCAN+rVV10 relaxation, 2 runs (73 atoms): 167 to 269 s each on 8 vCPUs (AMD EPYC).", "r²SCAN+rVV10 forces at displaced structures, for vibrations, in the DFT code (73 atoms): 4,466 s on 8 vCPUs (AMD EPYC).", "r²SCAN+rVV10 single point (73 atoms): 1,809 s on 16 vCPUs (AMD EPYC).", "r²SCAN+rVV10 single point, 2 runs (73 atoms): 401 to 1,179 s each on 8 vCPUs (AMD EPYC, Intel Xeon).", "rev-vdW-DF2 relaxation, 2 runs (73 atoms): 156 to 255 s each on 8 vCPUs (AMD EPYC).", "rev-vdW-DF2 single point, 2 runs (73 atoms): 91 to 266 s each on 8 vCPUs (AMD EPYC, Intel Xeon).", "vdW-DF2 relaxation, 2 runs (73 atoms): 243 to 350 s each on 8 vCPUs (AMD EPYC, Intel Xeon).", "vdW-DF2 single point, 2 runs (73 atoms): 165 to 244 s each on 8 vCPUs (Intel Xeon)."]}